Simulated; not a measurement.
{"formula": "V2WRu5", "space_group": "Pbam", "property": "Mössbauer parameters", "of": {"nucleus": "99Ru"}, "method": {"name": "r²SCAN", "program": "dft", "known_error": "In our tests its isomer shifts missed 11 measured ones by 0.06 mm/s on average, of a range of 1.9."}, "notes": ["The parameters are for atoms at rest. Velocities are for the γ ray of 89.4 keV. The coupling is eQVzz, for the excited level's tabulated quadrupole moment Q of +231 mb (Stone, IAEA, INDC(NDS)-0833, 2021). A site's number counts its element's sites in the structure's order.", "The isomer shift is against Ru metal, from the density at the nucleus by a straight line that is fitted to the measured shifts of 11 sites. Four of those are complex ions, which we calculated in salts of our own choice. We haven't compared this nucleus's calculated couplings with measured ones.", "Spin–orbit coupling is left out, which can move the gradients at and beside W. In our tests it moved some heavy elements' by next to nothing, and Bi's in Bi₂Se₃ by over half."], "values": {"sites": {"Ru1": {"isomer_shift_mm_per_s": -0.07, "quadrupole_coupling_mm_per_s": 0.31, "Vzz_1e21_V_per_m2": 3.95, "asymmetry": 0.54, "Vzz_axis": "at 49° to its shortest bond (to W)"}, "Ru2": {"isomer_shift_mm_per_s": 0.0, "quadrupole_coupling_mm_per_s": 0.29, "Vzz_1e21_V_per_m2": 3.77, "asymmetry": 0.5, "Vzz_axis": "at 46° to its shortest bond (to V)"}, "Ru3": {"isomer_shift_mm_per_s": 0.01, "quadrupole_coupling_mm_per_s": -0.34, "Vzz_1e21_V_per_m2": -4.34, "asymmetry": 0.65, "Vzz_axis": "along a (towards a neighbouring Ru)"}}, "mean_isomer_shift_mm_per_s": -0.01}, "structure": {"cell": {"a": 5.262, "b": 10.244, "c": 4.158}, "sites": [["V", "4g", 0.1538, 0.3553, 0], ["W", "2b", 0, 0, 0.5], ["Ru", "2d", 0, 0.5, 0.5], ["Ru", "4g", 0.1852, 0.1094, 0], ["Ru", "4h", 0.1343, 0.7687, 0.5]], "relaxed_in": "r²SCAN", "starting_structure": "a calculated one from the Alexandria database"}, "ground_state": {"method": "r²SCAN", "program": "dft", "energy_above_hull_meV_per_atom": 60, "magnetic_order": "none"}, "notes_on_the_results": {"notes": ["By Löwdin's projections, Ru1's d orbitals hold 7.32 electrons, and dxy + dx²−y² − (dxz + dyz)/2 − dz² is +0.02, with z along the axis of Vzz; Ru2's d orbitals hold 7.32 electrons, and dxy + dx²−y² − (dxz + dyz)/2 − dz² is +0.01, with z along the axis of Vzz; Ru3's d orbitals hold 7.28 electrons, and dxy + dx²−y² − (dxz + dyz)/2 − dz² is −0.01, with z along the axis of Vzz. These counts move charge from anions to cations, so they compare only between sites with like neighbours, and to about 0.03 electron. A positive imbalance makes Vzz more positive, but uneven p orbitals, which aren't counted, often outweigh it."]}, "run_times": {"this_property": ["r²SCAN single point with electric field gradients, 2 runs (16 atoms): 30 s (400 k-points) and 45 s (840 k-points) on 16 vCPUs (Intel Xeon).", "r²SCAN single point (16 atoms, 400 k-points): 39 s on 16 vCPUs (Intel Xeon).", "Together these used 30 vCPU-minutes."]}}